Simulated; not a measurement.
{"formula": "SbTeI", "space_group": "C2/m", "property": "the gap and the moments in a hybrid functional", "method": {"name": "a hybrid functional, starting from the crystal as relaxed in r²SCAN+rVV10", "program": "dft", "settings": {"hybrid": "r2SCANh"}, "run_in": "r²SCANh", "as_run": ["The DFT code calculated the crystal as relaxed in r²SCAN+rVV10, with no atom moved, in r²SCANh, which has 10% exact exchange at every range, with the rest of exchange and correlation from r²SCAN."], "in_general": "Bands and any moments are made self-consistent in the hybrid from the ground state's magnetic order, with atoms held and without spin–orbit coupling. The less a crystal screens, the more exact exchange it needs. In our tests against 125 nonmagnetic solids' measured gaps, HSE06 was mostly nearer where PBE0 gave under 5 eV, which averaged 0.5 too wide. PBE0 was nearer above. Beyond 6.5 eV both fell short. The DFT code gives the levels and the moments, and our own scripts find the band edges among them.", "caveats": ["Spin–orbit coupling, which is left out, may narrow this gap. In our tests on 207 iodides, pooled over methods from PBE and r²SCAN to hybrids and G₀W₀, it took 0.2 eV off the gap in the median, and up to 0.5.", "It is sometimes given in P-1, a subgroup of this structure's C2/m."]}, "notes": ["The DFT code calculated the crystal as relaxed in r²SCAN+rVV10, with no atom moved, in r²SCANh, which has 10% exact exchange at every range, with the rest of exchange and correlation from r²SCAN."], "structure": {"cell": {"a": 13.865, "b": 4.25, "c": 9.355, "beta": 129.02}, "sites": [["Sb", "4i", 0.1322, 0, 0.2553], ["Te", "4i", 0.1761, 0, 0.5955], ["I", "4i", 0.4193, 0, 0.1359]], "relaxed_in": "r²SCAN+rVV10", "starting_structure": "a measured one from the Crystallography Open Database"}, "values": {"band_gap_by_r²SCANh_in_eV": 1.31}, "notes_on_the_results": {"notes": ["Band gap (r²SCANh): 1.31 eV, indirect, from a point near k = (0, 0.15, 0) to a point near k = (0.27, 0, 0.38). The least direct gap is 1.71 eV, at a point near k = (0.34, 0, 0.35). Spin–orbit coupling, which is left out, may narrow this gap. In our tests on 207 iodides, pooled over methods from PBE and r²SCAN to hybrids and G₀W₀, it took 0.2 eV off the gap in the median, and up to 0.5. r²SCAN+rVV10's own gap is 0.92 eV, and its least direct gap is 1.30 eV. Here k is in the reciprocal axes of the conventional cell."]}, "run_times": {"this_calculation": ["r²SCANh single point (6 atoms, 81 k-points): 75 s on 16 vCPUs (Intel Xeon).", "r²SCANh single point with band energies (6 atoms, 81 k-points, bands at 7 k-points): 76 s on 16 vCPUs (AMD EPYC).", "Together these used 40 vCPU-minutes."]}}